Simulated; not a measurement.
{"series": "Mg in place of Al at the grain boundaries of CuAl2 (θ phase)", "what_changes": "the boundary", "about": "These values are gathered from the members' own records, and the series may have further members that aren't given here. A pair of members is compared in the methods that have both. The methods disagree on it if two put it in opposite orders, each by more than any stated margin, and it's otherwise too close to tell if one is within that margin. Signs are counted likewise. A percentage is null where the mean size is within the margin. Agreement between methods doesn't show that they're right.", "quantities": [{"quantity": "segregation energy, in eV: the guest's lowest form at the boundary less its lowest in the bulk, so negative where it's bound", "methods_and_checks": ["r²SCAN relaxations, from a learned potential's search, with the other methods as single points on those structures, scaled to their own lattices. They're at 0 K, with one guest in a small periodic cell. A guest is kept to its named sort of site, in the bulk too, though it may prefer another. In our tests on 6 cases in conducting compounds, twice the area moved the lowest segregation energy by 0.03 eV on average (3% of the mean size, and at most 0.05 eV), and the change in the work of separation by 0.02 eV on average (2% of the mean size, and at most 0.03 eV). Harder searches on other potentials found a form over 0.05 eV lower, in the bulk or at the boundary, in 1 of 20 random cases, and on the faces in 1 of 20. The wider cells were of NiAl, RuAl and TiN, the searches were in those, ZrN and TaN, and neither had a silicide or an antisite. Too few measurements could be compared to pass or fail our segregation energies in conducting compounds. Against the only one, a loosely measured free energy in NiAl, r²SCAN bound the guest too strongly, by 438% of the measured size."], "members": [{"member": "(101)[010] symmetric tilt boundary", "r²SCAN": -0.29, "PBEsol": -0.27, "RPBE": -0.28}, {"member": "(112)[1-10] symmetric tilt boundary", "r²SCAN": -0.37, "PBEsol": -0.38, "RPBE": -0.36}, {"member": "Σ5 (310)[001] symmetric tilt boundary", "r²SCAN": -0.41, "PBEsol": -0.38, "RPBE": -0.36}, {"member": "(211) twin boundary", "r²SCAN": -0.3, "PBEsol": -0.28, "RPBE": -0.29}], "agreement": {"margin": 0.05, "all methods": {"on_each_member's_sign": {"agree": 4, "disagree": 0}, "on_each_pair's_order": {"agree": 4, "disagree": 0, "too_close_to_tell": 2}}, "PBEsol against r²SCAN": {"on_each_member's_sign": {"agree": 4, "disagree": 0}, "on_each_pair's_order": {"agree": 4, "disagree": 0, "too_close_to_tell": 2}, "mean_difference": 0.015, "mean_absolute_difference_as_percent_of_the_mean_size": 5.8, "mean_absolute_difference_in_changes_between_members_as_percent_of_their_mean_size": 27.9}, "RPBE against r²SCAN": {"on_each_member's_sign": {"agree": 4, "disagree": 0}, "on_each_pair's_order": {"agree": 4, "disagree": 0, "too_close_to_tell": 2}, "mean_difference": 0.02, "mean_absolute_difference_as_percent_of_the_mean_size": 5.8, "mean_absolute_difference_in_changes_between_members_as_percent_of_their_mean_size": 27.9}}}, {"quantity": "change in the ideal work of separation, in eV for each guest, when the boundary is parted into two free faces, with the guest in its lowest form on or just under either face", "methods_and_checks": ["r²SCAN relaxations, from a learned potential's search, with the other methods as single points on those structures, scaled to their own lattices. They're at 0 K, with one guest in a small periodic cell. A guest is kept to its named sort of site, in the bulk too, though it may prefer another. In our tests on 6 cases in conducting compounds, twice the area moved the lowest segregation energy by 0.03 eV on average (3% of the mean size, and at most 0.05 eV), and the change in the work of separation by 0.02 eV on average (2% of the mean size, and at most 0.03 eV). Harder searches on other potentials found a form over 0.05 eV lower, in the bulk or at the boundary, in 1 of 20 random cases, and on the faces in 1 of 20. The wider cells were of NiAl, RuAl and TiN, the searches were in those, ZrN and TaN, and neither had a silicide or an antisite. Too few measurements could be compared to pass or fail our changes to cohesion in conducting compounds. r²SCAN had the right sign for 0 of 2 guests that mechanical tests find to strengthen NiAl's boundaries, or for 2 of 2 with the guest left where the cut finds it. No other compound was checked."], "members": [{"member": "(101)[010] symmetric tilt boundary", "r²SCAN": -0.03, "PBEsol": -0.16, "RPBE": -0.02}, {"member": "(112)[1-10] symmetric tilt boundary", "note": "So its faces are metastable, and the value of a guest that disturbs them is unsure by up to about 0.7 eV.", "r²SCAN": -0.15, "PBEsol": -0.24, "RPBE": -0.08}, {"member": "Σ5 (310)[001] symmetric tilt boundary", "r²SCAN": 0.09, "PBEsol": -0.07, "RPBE": 0.06}, {"member": "(211) twin boundary", "r²SCAN": -0.11, "PBEsol": -0.18, "RPBE": -0.07}], "agreement": {"margin": 0.05, "all methods": {"on_each_member's_sign": {"agree": 2, "disagree": 1, "too_close_to_tell": 1}, "on_each_pair's_order": {"agree": 4, "disagree": 0, "too_close_to_tell": 2}}, "PBEsol against r²SCAN": {"on_each_member's_sign": {"agree": 2, "disagree": 1, "too_close_to_tell": 1}, "on_each_pair's_order": {"agree": 4, "disagree": 0, "too_close_to_tell": 2}, "mean_difference": -0.113, "mean_absolute_difference_as_percent_of_the_mean_size": 118.4, "mean_absolute_difference_in_changes_between_members_as_percent_of_their_mean_size": 38.8}, "RPBE against r²SCAN": {"on_each_member's_sign": {"agree": 3, "disagree": 0, "too_close_to_tell": 1}, "on_each_pair's_order": {"agree": 4, "disagree": 0, "too_close_to_tell": 2}, "mean_difference": 0.0225, "mean_absolute_difference_as_percent_of_the_mean_size": 39.5, "mean_absolute_difference_in_changes_between_members_as_percent_of_their_mean_size": 41.2}}}]}